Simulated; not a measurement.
{"formula": "VSbF5", "space_group": "C2/c", "property": "refractive index and optical absorption", "method": {"name": "r²SCAN+U by independent particles, moved to HSE06's gap, without excitons, local fields, phonons or spin–orbit coupling", "program": "dft", "known_error": "We have no test on magnets, and in our tests on 54 other crystals with direct gaps over 1.2 eV, it missed the refractive index measured below the gap by 3% on average."}, "notes": ["In a magnet one shift for all transitions is crude, and those within an ion's own shell, which colour many such crystals, are missing. If p, d or f levels of Sb form a band edge, spin–orbit coupling mixes them, which can brighten a weak or forbidden transition, though not one that parity forbids, and can shrink the spread between polarisations.", "HSE06 can hold up moments and open a false gap in a compound that is really a metal, as many with one d electron or a mixed valence are.", "The onsets share the error of HSE06's gap. In our tests on 44 magnetic insulators of 3d metals, HSE06 missed the measured gap, mostly an edge of absorption, by 0.7 eV on average, and was usually too wide.", "Coordinates of k are in the reciprocal axes of the conventional cell.", "The remaining notes are on the crystal's structure and ground state.", "In our tests on five chlorides and bromides, the gap in r²SCAN with a U was up to 1.5 eV too narrow. We have tested no fluoride, whose gap may be several eV too narrow.", "r²SCAN+U can choose the wrong magnetic order, or give one to a crystal that really has none."], "structure": {"cell": {"a": 8.434, "b": 6.785, "c": 7.943, "beta": 110.19}, "sites": [["V", "4a", 0, 0, 0], ["Sb", "4e", 0, 0.4957, 0.25], ["F", "4e", 0, 0.0688, 0.25], ["F", "8f", 0.0486, 0.3025, 0.5902], ["F", "8f", 0.2438, 0.4342, 0.9092]], "relaxed_in": "r²SCAN+U (U = 1 eV on V)", "starting_structure": "a calculated one from the Alexandria database"}, "values": {"refractive_index_at_long_wavelengths": 1.64, "electronic_permittivity": 2.67, "refractive_index_at_589_nm": 1.71, "refractive_index_at_589_nm_by_polarisation": {"along b": 1.65, "at 12° from c": 1.68, "at 32° from a": 1.8}, "birefringence_at_long_wavelengths": 0.072, "birefringence_at_589_nm": 0.152, "abbe_number": null, "onset_of_direct_absorption_at_1_per_μm_eV": 2.24, "onset_above_band_gap_eV": 0.05, "onset_of_direct_absorption_at_10_per_μm_eV": 5.94, "direct_absorption_at_589_nm_per_μm": 0, "efficiency_of_an_ideal_solar_cell_0.5_μm_thick_by_direct_absorption_percent": 15.5}, "ground_state": {"method": "r²SCAN+U", "program": "dft", "energy_above_hull_meV_per_atom": 135, "magnetic_order": "antiferromagnetic"}, "notes_on_the_results": {"notes": ["Every transition is moved up by 0.95 eV, which makes the least direct gap 2.20 eV, as in HSE06. That is also its band gap, to within 0.02 eV.", "The transition across r²SCAN+U's least direct gap, at the zone-boundary point k = (1, 0, 0), is forbidden or nearly so: its Kane energy 2|p|²/m is under 0.01 eV. No transition at that point up to 3.0 eV higher has a mean Kane energy of 1 eV.", "Some polarisation reaches 1 per μm at 2.21 eV, and at 2.57 eV all of them do, a spread of 0.36 eV. The first polarisation lies nearly perpendicular to the bc plane and the last along c, 80° apart.", "Up to 9 eV, the mean ε₂, smoothed by 0.1 eV, has peaks of 0.39 at 2.6 eV, 0.29 at 4.9 eV, 1.9 at 6.2 eV and 3.2 at 8.4 eV.", "The mean index rises by 0.0018 from 656 to 486 nm, for an Abbe number of 391.8, which doesn't count, since the crystal absorbs at or near those wavelengths.", "Sunlight (AM1.5G) offers 10.8 mA/cm² above the band gap of 2.19 eV, of which a film 500 nm thick on a mirror, with no reflection at its front, absorbs 8.9. With only the radiative loss of a perfect absorber with that gap, a film's efficiency would be 15.5%."]}, "run_times": {"this_property": ["HSE06 single point with band energies (14 atoms, 45 k-points, bands at 6 k-points, spin-polarised): 54 s on 16 vCPUs (AMD EPYC).", "r²SCAN+U single point with independent-particle optics (14 atoms, 180 k-points, 118 bands, k·p interpolation between the k-points, spin-polarised): 75 s on 16 vCPUs (AMD EPYC).", "r²SCAN+U single point with independent-particle optics (14 atoms, 180 k-points, 1 k-point for the optics, 29 empty bands, spin-polarised): 48 s on 16 vCPUs (AMD EPYC).", "Together these used 47 vCPU-minutes."]}}